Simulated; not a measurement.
{"formula": "Y6C2TeS3", "space_group": "C2/m", "property": "band gap", "method": {"name": "HSE06, without phonons or spin–orbit coupling, but for the values that name the coupling", "program": "dft", "known_error": "In our tests HSE06 closed several narrow gaps, of up to 0.3 eV, and an optical one of 0.75 eV. A zero can also be false where the real crystal has a lower symmetry."}, "notes": ["The calculation keeps the crystal's symmetry, so it could miss a gap that needs orbitals or charges to order, or atoms to pair."], "values": {"band_gap_eV": 0.0, "band_gap_with_spin_orbit_eV": 0.0}, "structure": {"cell": {"a": 17.004, "b": 3.838, "c": 7.989, "beta": 102.29}, "sites": [["Y", "4i", 0.1766, 0, 0.5666], ["Y", "4i", 0.1781, 0, 0.1331], ["Y", "4i", 0.477, 0, 0.714], ["C", "4i", 0.3288, 0, 0.6594], ["Te", "2a", 0, 0, 0], ["S", "2c", 0, 0, 0.5], ["S", "4i", 0.3386, 0, 0.1652]], "relaxed_in": "r²SCAN", "starting_structure": "a calculated one from the Alexandria database"}, "ground_state": {"method": "r²SCAN", "program": "dft", "energy_above_hull_meV_per_atom": 79, "band_gap_eV": 0.0, "band_gap_with_spin_orbit_eV": 0.0, "magnetic_order": "none"}, "notes_on_the_results": {"notes": ["When HSE06 is made self-consistent with spin–orbit coupling, there is still no gap."]}, "run_times": {"this_property": ["HSE06 single point with band energies (12 atoms, 80 k-points, bands at 7 k-points): 27 s on 16 vCPUs (AMD EPYC).", "r²SCAN+SOC single point with band energies (12 atoms, 120 k-points, with a search for the band edges over many further k-points): 26 s on 16 vCPUs (Intel Xeon).", "HSE06+SOC single point with band energies (12 atoms, 80 k-points, bands at 4 k-points): 4.3 min on 32 vCPUs (Intel Xeon).", "Together these used 2.5 vCPU-hours."]}}